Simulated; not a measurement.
{"formula": "Na2AgBi", "space_group": "Cmcm", "property": "refractive index and optical absorption", "method": {"name": "r²SCAN+rVV10 by independent particles, moved to HSE06's gap, without excitons, local fields, phonons or spin–orbit coupling", "program": "dft", "known_error": "In our tests on 54 crystals with direct gaps over 1.2 eV, it missed the refractive index measured below the gap by 3% on average, while Abbe numbers were about a quarter too high, and absorption near the edge was often only half the measured."}, "notes": ["If p, d or f levels of Bi form a band edge, spin–orbit coupling mixes them, which can shrink the spread between polarisations.", "The onsets share the error of HSE06's gap. In our tests on 56 compounds of Tl, Pb or Bi, HSE06 without spin–orbit coupling missed the measured gap by 0.5 eV on average, and was usually too wide.", "Coordinates of k are in the reciprocal axes of the conventional cell.", "The remaining notes are on the crystal's structure and ground state.", "With spin–orbit coupling a gap in r²SCAN+rVV10 is usually too narrow, so it needn't be nearer the real one than the gap without."], "caution": "Some of these results are doubtful; see the notes after them.", "structure": {"cell": {"a": 9.31, "b": 8, "c": 5.753}, "sites": [["Na", "8g", 0.1799, 0.3461, 0.25], ["Ag", "4a", 0, 0, 0], ["Bi", "4c", 0, 0.701, 0.25]], "relaxed_in": "r²SCAN+rVV10", "starting_structure": "a calculated one, made by putting other elements into a structure from the Materials Project or the Crystallography Open Database and relaxing it with the learned potential PET-OMat"}, "values": {"refractive_index_at_long_wavelengths": 3.64, "electronic_permittivity": 13.2, "refractive_index_at_589_nm": 4.17, "refractive_index_at_589_nm_by_polarisation": {"along a": 4.01, "along b": 4.96, "along c": 3.68}, "birefringence_at_long_wavelengths": 0.942, "birefringence_at_589_nm": 1.287, "abbe_number": null, "onset_of_direct_absorption_at_1_per_μm_eV": 1.14, "onset_above_band_gap_eV": 0.32, "onset_of_direct_absorption_at_10_per_μm_eV": 1.44, "direct_absorption_at_589_nm_per_μm": 49, "efficiency_of_an_ideal_solar_cell_0.5_μm_thick_by_direct_absorption_percent": 21.4}, "ground_state": {"method": "r²SCAN+rVV10", "program": "dft", "energy_above_hull_meV_per_atom": 10, "magnetic_order": "none"}, "notes_on_the_results": {"notes": ["Every transition is moved up by 0.13 eV, which makes the least direct gap 1.02 eV, as in HSE06. The band gap in HSE06 is 0.82 eV, and without phonons nothing is absorbed between the two.", "The transition across r²SCAN+rVV10's least direct gap, at the zone-boundary point k = (1, 0, 0), is allowed: its Kane energy 2|p|²/m is 1.13 eV, as a mean over polarisations (3.4 along a, 0.00 along b and 0.00 along c).", "Some polarisation reaches 1 per μm at 1.03 eV, and at 1.37 eV all of them do, a spread of 0.33 eV. By axis, it is first reached at 1.03 eV along a, 1.37 eV along b and 1.14 eV along c.", "Up to 8 eV, the mean ε₂, smoothed by 0.1 eV, has a peak of 20 at 2.3 eV.", "Light of 589 nm lies above the direct gap, so the index there is the real part of a complex one, which we haven't tested and which can change fast with the wavelength. The mean index doesn't rise from 656 nm to 486, where it is 4.40 and 3.30, so it has no Abbe number.", "Sunlight (AM1.5G) offers 53.1 mA/cm² above the band gap of 0.82 eV, of which a film 500 nm thick on a mirror, with no reflection at its front, absorbs 43.6 by direct transitions. With only the radiative loss of a perfect absorber with that gap, a film's efficiency would be 21.4%.", "Spin–orbit coupling, which is left out, narrows the least direct gap by 0.36 eV, and may move the onsets by as much. A solar cell's efficiency could be far from this one.", "The remaining notes are on the crystal's structure and ground state.", "Learned potentials relaxed some other structures of this formula and put them higher, and DFT didn't calculate them, so one may still be lower.", "At its size, the gap in r²SCAN+rVV10 is typically 20 to 40% too narrow, by our tests, and can be under half the real one."]}, "run_times": {"this_property": ["HSE06 single point with band energies (8 atoms, 105 k-points, bands at 8 k-points): 26 s on 16 vCPUs (Intel Xeon).", "r²SCAN+rVV10 single point with independent-particle optics (8 atoms, 150 k-points, 75-point k-mesh for the optics, 91 bands, k·p interpolation between the k-points): 67 s on 4 vCPUs (Intel Xeon).", "r²SCAN+rVV10 single point with independent-particle optics (8 atoms, 150 k-points, 1 k-point for the optics, 13 empty bands): 23 s on 4 vCPUs (Intel Xeon).", "Together these used 13 vCPU-minutes."]}}